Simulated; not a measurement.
{"material": "amorphous SiO₂/largely crystalline HfO₂ with an oxide layer of 50% Ga and 50% Gd", "family": "dipole layers between amorphous silica and largely crystalline hafnia", "design": {"dopant": "Ga", "codopant": "Gd", "share": 50}, "added_cations_1e14_per_cm2": {"Ga": 3.63, "Gd": 3.63}, "method": "Learned potentials made this structure. NEP89 quenched the two films, and PET-MAD relaxed them, and then, with every mass set to 25 u, melted the middle of the stack at 5000 K, held it at 3200 K for 4.5 ps, cooled it to 1400 K in 9 ps and then to 100 K, and relaxed it. r²SCAN in VASP at 420 eV (PAW, Γ point, dipole correction) then relaxed it for up to 12 steps, towards 0.12 eV/Å. Atoms tagged 0 stayed where the potentials put them, and those tagged 2 moved as one body. A threshold shift is the vacuum step of a blank, which is the same stack with a layer of HfO₂, less this stack's. The learned potential is poor for open 4f shells, so it melted Y in place of Gd, and only the DFT relaxation tells the two apart. There Gd is trivalent, with its 4f electrons held in the core, so their levels are left out of the gap. Our DFT code has no PAW file of Eu, Gd or Yb with 4f in the core, so VASP calculated these cells. The undoped ones are our DFT code's.", "check_against_measurements": "This method missed its check: for six elements, differences between mean shifts were 0.32 V off, where 0.25 was allowed and predicting no change gives 0.44. That supports a large change's direction, and not its size. The other quantities are unchecked. No measured shift was compared for Ga. Measured with Gd alone, in other stacks: about −0.35 V from a cap of unknown dose, though +0.11 V without the gate's silicon overlayer (Caraveo-Frescas et al., Applied Physics Letters, 2012).", "limits": "There is no silicon channel, gate metal or fixed charge, and the layer was put at the interface by hand. The potentials have no explicit long-range electrostatics. PET-MAD's energies favour large dipoles more than r²SCAN's do, so it probably exaggerates differences between layers. The slab's free faces can set its gap. The melt's height is fixed by an assumed volume for each oxide, which the added thickness mostly repeats.", "note": "This is one small glass. Its step scatters from glass to glass by 0.6 to 1.2 V, depending on the layer, so only the mean of many is a prediction. A state's shares are of its weight inside VASP's PAW spheres, and another division would give other shares.", "zero_of_the_shifts": "The blank only adds HfO₂ to HfO₂, which should shift nothing, yet its vacuum step lies 0.26 ± 0.05 V from that of the stack with no layer, for an unknown cause. So the zero of these shifts is unsure by about that much, and those from the blank were mostly more negative than the measured ones. This layer's mean shift is negative from the blank and positive from the stack with no layer, so the calculation doesn't show which way it moves a threshold.", "threshold_shift_of_all_cells_V": {"mean": -0.247, "standard_error": 0.072, "cells": 127, "mean_from_the_stack_with_no_layer": 0.017}, "r2SCAN": {"vacuum_step_hafnia_less_silica_eV": -0.853, "slab_gap_eV": 3.75, "highest_filled_state_shares": {"O": 0.91, "Si": 0.0, "Hf": 0.04, "Gd": 0.04, "Ga": 0.01}, "lowest_empty_state_shares": {"O": 0.41, "Si": 0.03, "Hf": 0.13, "Gd": 0.08, "Ga": 0.36}, "threshold_shift_V": 0.105, "largest_force_left_eV_per_angstrom": 0.087, "dopants": {"Ga": {"effective_coordination_number": 3.92, "oxygen_bond_angstrom": 1.87, "share_of_its_oxygens_on_Si": 0.2, "share_of_its_oxygens_on_Hf": 0.8}, "Gd": {"effective_coordination_number": 5.72, "oxygen_bond_angstrom": 2.323, "share_of_its_oxygens_on_Si": 0.35, "share_of_its_oxygens_on_Hf": 0.6}}, "Si_O_Si_bridges": 44, "oxygens_on_one_Si": 8, "O_O_bonds": 0}, "structure_from_the_learned_potentials": {"cell_angstrom": [10.5, 10.5, 29.0], "elements": "O Si Si O Si Si O O O O O O O O Si Si O Si O O Si O Si O O O O O O O O O Si Si Si Si O Si O O O O O O O O O Si Si Si O O Si O Si Si Si O O Si O Si O O O O O O O O Si O O O O Hf O Hf Hf O O Hf O O Hf O O O O O O O O O Hf O O O O Hf Hf O Hf Hf Hf O O Hf O Hf O O Hf Hf Hf O Hf O Hf Hf O Hf O O O O O O O O O O O O Hf O O Hf O O Hf Hf O O Gd O O Ga O O Ga O O O O Ga O Gd O Gd O Gd Ga O", "tags": "00111101010010011110101010000111100000111001111110000100010111100000100121211221211121122222111212121221122221222221121211111112212111122221121211111111111111111111", "positions_angstrom": [[3.792, 8.636, 7.681], [7.759, 6.128, 5.948], [9.747, 1.132, 9.456], [5.771, 8.1, 12.649], [0.085, 8.701, 8.981], [2.181, 9.566, 11.009], [2.529, 9.743, 5.752], [3.918, 4.968, 9.797], [0.84, 8.974, 7.555], [9.712, 7.347, 9.005], [9.82, 1.981, 8.084], [0.315, 0.647, 6.064], [1.118, 8.616, 10.263], [5.934, 2.507, 5.658], [5.158, 8.145, 8.422], [2.222, 7.113, 15.627], [7.527, 3.406, 11.685], [3.21, 1.093, 9.096], [6.102, 1.286, 10.567], [5.305, 6.587, 8.04], [0.752, 1.637, 11.89], [7.894, 6.068, 7.559], [4.678, 5.15, 11.197], [7.062, 10.428, 5.612], [6.64, 3.355, 9.277], [6.581, 5.103, 5.5], [7.075, 1.338, 7.81], [5.059, 8.904, 5.375], [7.426, 7.683, 5.539], [5.054, 8.264, 10.031], [3.259, 8.823, 11.998], [6.235, 5.433, 10.869], [7.318, 4.316, 10.375], [0.003, 4.905, 6.087], [1.467, 10.311, 6.837], [2.9, 5.617, 5.881], [6.392, 8.9, 7.68], [5.436, 4.038, 5.965], [4.368, 3.824, 12.1], [4.066, 6.461, 11.895], [8.519, 1.366, 10.444], [0.161, 3.307, 5.934], [8.515, 2.015, 5.761], [1.121, 6.184, 19.566], [0.665, 0.418, 14.593], [0.581, 1.593, 10.266], [3.219, 2.238, 10.265], [7.388, 1.752, 11.553], [6.087, 1.825, 9.012], [7.073, 1.446, 6.191], [10.377, 5.223, 7.686], [4.625, 1.343, 8.389], [3.629, 8.592, 6.045], [8.661, 5.027, 9.823], [6.535, 8.962, 6.041], [9.963, 1.967, 6.464], [4.356, 5.309, 8.305], [1.888, 2.753, 12.375], [9.2, 5.596, 5.366], [3.424, 2.471, 11.856], [3.142, 10.222, 9.923], [4.633, 7.99, 11.565], [9.699, 10.033, 9.185], [1.372, 5.433, 5.413], [4.016, 4.548, 5.294], [2.956, 5.472, 7.507], [5.168, 4.098, 7.581], [2.117, 0.875, 7.911], [1.548, 0.145, 12.067], [3.246, 7.139, 5.473], [9.157, 5.873, 8.539], [9.906, 1.901, 12.618], [4.26, 7.414, 23.706], [5.672, 3.081, 17.887], [0.762, 10.228, 23.661], [5.927, 4.576, 19.226], [3.77, 7.013, 16.205], [0.762, 3.608, 22.171], [4.262, 8.86, 22.184], [4.186, 0.758, 18.849], [6.014, 5.023, 21.689], [3.886, 2.089, 17.196], [6.664, 5.67, 17.774], [7.06, 0.624, 18.215], [4.261, 3.608, 22.173], [4.142, 6.011, 18.916], [10.071, 9.388, 17.666], [6.014, 10.273, 21.699], [0.761, 4.974, 23.646], [7.759, 10.228, 23.66], [7.764, 4.975, 23.646], [2.512, 5.022, 21.69], [9.46, 1.59, 19.354], [7.788, 4.158, 19.96], [2.651, 10.06, 19.569], [7.759, 2.17, 23.702], [4.604, 9.161, 14.768], [7.759, 7.415, 23.704], [1.468, 0.768, 18.514], [6.011, 6.27, 23.276], [5.074, 7.209, 14.367], [4.26, 2.168, 23.704], [0.762, 8.862, 22.186], [0.926, 10.478, 16.452], [0.429, 2.503, 18.388], [2.512, 2.494, 21.889], [9.512, 7.747, 21.894], [7.761, 8.861, 22.185], [9.51, 10.274, 21.704], [7.165, 5.47, 15.902], [6.011, 7.747, 21.893], [2.511, 10.274, 21.702], [9.511, 6.269, 23.276], [9.51, 1.027, 23.285], [2.511, 6.27, 23.276], [2.5, 8.548, 18.187], [9.561, 5.166, 19.598], [0.761, 2.17, 23.701], [9.376, 10.19, 19.468], [6.011, 1.023, 23.283], [1.765, 8.622, 15.319], [0.542, 7.688, 18.405], [6.626, 7.494, 15.449], [1.12, 6.48, 16.706], [0.72, 3.744, 20.072], [9.266, 6.913, 18.826], [7.141, 1.399, 13.086], [9.51, 2.495, 21.89], [4.265, 10.226, 23.658], [2.38, 6.043, 14.386], [4.262, 4.974, 23.646], [9.96, 4.281, 17.799], [0.661, 9.109, 20.031], [7.721, 9.238, 20.05], [2.607, 4.787, 19.536], [9.512, 5.022, 21.689], [6.01, 2.495, 21.89], [7.76, 3.609, 22.172], [2.512, 7.748, 21.894], [5.561, 8.791, 17.875], [5.919, 10.056, 19.424], [2.511, 1.025, 23.284], [4.275, 8.956, 20.125], [0.761, 7.414, 23.705], [6.377, 9.707, 15.984], [3.648, 3.268, 15.308], [5.733, 5.212, 14.436], [4.169, 7.597, 17.972], [8.973, 5.966, 15.488], [0.543, 3.866, 15.051], [10.345, 5.114, 16.187], [2.823, 0.658, 16.227], [7.471, 3.361, 15.641], [2.412, 3.408, 17.994], [4.082, 1.45, 12.902], [2.267, 4.228, 14.754], [5.402, 1.385, 15.92], [2.923, 10.358, 14.111], [10.39, 1.705, 16.67], [9.382, 1.894, 14.681], [4.232, 3.727, 20.11], [5.644, 2.844, 14.162], [7.018, 1.934, 16.861], [7.974, 0.648, 15.747]]}, "structure_after_r2SCAN": {"cell_angstrom": [10.5, 10.5, 29.0], "elements": "O Si Si O Si Si O O O O O O O O Si Si O Si O O Si O Si O O O O O O O O O Si Si Si Si O Si O O O O O O O O O Si Si Si O O Si O Si Si Si O O Si O Si O O O O O O O O Si O O O O Hf O Hf Hf O O Hf O O Hf O O O O O O O O O Hf O O O O Hf Hf O Hf Hf Hf O O Hf O Hf O O Hf Hf Hf O Hf O Hf Hf O Hf O O O O O O O O O O O O Hf O O Hf O O Hf Hf O O Gd O O Ga O O Ga O O O O Ga O Gd O Gd O Gd Ga O", "tags": "00111101010010011110101010000111100000111001111110000100010111100000100121211221211121122222111212121221122221222221121211111112212111122221121211111111111111111111", "positions_angstrom": [[3.792, 8.636, 7.681], [7.759, 6.128, 5.948], [9.77, 1.117, 9.452], [5.798, 7.929, 12.696], [0.099, 8.68, 8.982], [2.226, 9.486, 10.992], [2.529, 9.743, 5.752], [3.938, 4.935, 9.796], [0.84, 8.974, 7.555], [9.705, 7.344, 8.996], [9.82, 1.981, 8.084], [0.315, 0.647, 6.064], [1.153, 8.556, 10.237], [5.934, 2.507, 5.658], [5.158, 8.145, 8.422], [2.23, 6.843, 15.702], [7.576, 3.352, 11.685], [3.216, 1.06, 9.098], [6.121, 1.257, 10.562], [5.305, 6.587, 8.04], [0.771, 1.528, 11.899], [7.894, 6.068, 7.559], [4.671, 5.055, 11.218], [7.062, 10.428, 5.612], [6.635, 3.346, 9.288], [6.581, 5.103, 5.5], [7.075, 1.338, 7.81], [5.059, 8.904, 5.375], [7.426, 7.683, 5.539], [5.072, 8.199, 10.046], [3.292, 8.731, 11.977], [6.231, 5.364, 10.921], [7.335, 4.285, 10.398], [0.003, 4.905, 6.087], [1.467, 10.311, 6.837], [2.9, 5.617, 5.881], [6.392, 8.9, 7.68], [5.436, 4.038, 5.965], [4.359, 3.724, 12.103], [4.065, 6.362, 11.935], [8.528, 1.353, 10.409], [0.161, 3.307, 5.934], [8.515, 2.015, 5.761], [1.084, 5.821, 19.609], [0.668, 0.126, 14.635], [0.606, 1.552, 10.273], [3.217, 2.173, 10.29], [7.423, 1.702, 11.548], [6.091, 1.817, 9.017], [7.073, 1.446, 6.191], [10.377, 5.223, 7.686], [4.625, 1.343, 8.389], [3.629, 8.592, 6.045], [8.655, 5.023, 9.82], [6.535, 8.962, 6.041], [9.963, 1.967, 6.464], [4.356, 5.309, 8.305], [1.897, 2.638, 12.417], [9.2, 5.596, 5.366], [3.432, 2.366, 11.884], [3.166, 10.17, 9.9], [4.674, 7.888, 11.59], [9.726, 10.018, 9.194], [1.372, 5.433, 5.413], [4.016, 4.548, 5.294], [2.956, 5.472, 7.507], [5.168, 4.098, 7.581], [2.117, 0.875, 7.911], [1.572, 0.047, 12.05], [3.246, 7.139, 5.473], [9.157, 5.873, 8.539], [9.918, 1.724, 12.629], [4.221, 7.045, 23.744], [5.653, 2.72, 17.996], [0.724, 9.859, 23.699], [5.89, 4.241, 19.302], [3.777, 6.718, 16.274], [0.723, 3.239, 22.209], [4.224, 8.491, 22.222], [4.164, 0.393, 18.9], [5.976, 4.654, 21.728], [3.868, 1.756, 17.286], [6.562, 5.34, 17.827], [7.038, 0.255, 18.261], [4.223, 3.238, 22.212], [4.096, 5.662, 19.006], [10.081, 9.049, 17.732], [5.975, 9.904, 21.738], [0.722, 4.605, 23.684], [7.721, 9.858, 23.699], [7.725, 4.606, 23.684], [2.474, 4.653, 21.728], [9.477, 1.211, 19.403], [7.757, 3.825, 19.998], [2.626, 9.706, 19.62], [7.721, 1.801, 23.74], [4.552, 8.855, 14.806], [7.721, 7.046, 23.743], [1.471, 0.42, 18.564], [5.972, 5.901, 23.314], [5.042, 6.944, 14.367], [4.221, 1.799, 23.742], [0.723, 8.492, 22.225], [0.919, 10.144, 16.501], [0.426, 2.142, 18.44], [2.474, 2.124, 21.927], [9.473, 7.378, 21.933], [7.723, 8.492, 22.223], [9.472, 9.905, 21.743], [7.113, 5.219, 15.967], [5.972, 7.378, 21.931], [2.472, 9.905, 21.74], [9.472, 5.899, 23.314], [9.471, 0.657, 23.323], [2.473, 5.9, 23.314], [2.477, 8.2, 18.25], [9.543, 4.811, 19.644], [0.723, 1.801, 23.739], [9.346, 9.825, 19.528], [5.972, 0.653, 23.321], [1.755, 8.349, 15.416], [0.522, 7.337, 18.471], [6.586, 7.201, 15.468], [1.123, 6.171, 16.76], [0.693, 3.382, 20.122], [9.25, 6.55, 18.854], [7.183, 1.297, 13.067], [9.472, 2.126, 21.929], [4.227, 9.857, 23.696], [2.42, 5.802, 14.432], [4.224, 4.604, 23.685], [9.95, 3.925, 17.86], [0.636, 8.744, 20.085], [7.687, 8.877, 20.105], [2.574, 4.432, 19.601], [9.474, 4.653, 21.727], [5.971, 2.125, 21.928], [7.722, 3.24, 22.21], [2.474, 7.379, 21.932], [5.56, 8.441, 17.95], [5.897, 9.709, 19.485], [2.473, 0.656, 23.322], [4.249, 8.606, 20.173], [0.723, 7.045, 23.743], [6.372, 9.394, 16.055], [3.631, 2.996, 15.413], [5.698, 4.956, 14.479], [4.161, 7.25, 18.06], [8.936, 5.696, 15.607], [0.538, 3.603, 15.102], [10.314, 4.814, 16.265], [2.792, 0.368, 16.296], [7.421, 3.125, 15.759], [2.395, 3.056, 18.068], [4.083, 1.313, 12.901], [2.271, 3.984, 14.832], [5.356, 1.091, 15.984], [2.926, 10.171, 14.15], [10.389, 1.368, 16.728], [9.395, 1.643, 14.726], [4.202, 3.378, 20.163], [5.644, 2.61, 14.248], [6.992, 1.638, 16.945], [7.932, 0.405, 15.769]]}, "run_times": ["melt and quench of 2 cells with the learned potential PET-MAD, 64 runs (164 atoms): 2,057 to 6,006 s each on 4 vCPUs (AMD EPYC, Intel Xeon).", "r²SCAN relaxation in VASP, 128 runs (164 atoms): 803 to 10,857 s each on 16 vCPUs (AMD EPYC, Intel Xeon).", "HSE06 single point in VASP, 4 runs (164 atoms): 1,574 to 2,315 s each on 16 vCPUs (AMD EPYC, Intel Xeon)."]}